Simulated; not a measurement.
{"subject": "A step of wet etching: the Si–Si bond of SiH(OSiH₃)₂–SiH₃, attacked in water by water, helped by H₃PO₄, with 3 further water molecules", "context": "The cluster is a free molecule that stands for one site of silicon's native oxide, with no lattice to hold it. The etchant is met in hot phosphoric acid. Clusters and etchants are crossed systematically, so this needn't be a workable etch, and one step's rate isn't a film's etch rate.", "cluster_smiles": "[SiH3]O[SiH:1](O[SiH3])[SiH3:2]", "etchant_smiles": "[OH2:3].OP(O)(O)=O", "numbered_atoms": "1 is the centre, 2 leaves it, and 3 or an atom like it attacks. Protons on N, O, S and halogens are free to move, so the names are of the starting forms.", "total_charge": 0, "method": {"search": "A learned potential (OrbMol-v2), with a correction for the solvent that we fitted to DFT, searched at random for the complexes, intermediates and saddles, with protons passing directly or by way of the other molecules. It kept only paths on which the named etchant breaks the named bond, though a water may bind the centre too, and which leave the cluster's other bonds whole. So an attack by another of the molecules, on another bond or on a capping group may be faster. Most of that search ran on a quicker network that we taught to copy the potential, which then refined the lowest. All structures are closed shells, so no path by way of radicals, or of the solid's own electrons and holes, was searched.", "structures_and_vibrations": "B3LYP-D4 in PySCF, in a C-PCM continuum of water with SMD's radii (but at least 2 Å for metals), then converged the lowest candidates, followed each saddle downhill to both its ends by relaxations in short steps, and gave the vibrations, by differences of its forces. Its basis is def2-SVP on H to F, and def2-TZVP on heavier atoms without the main groups' f functions, with diffuse functions on N, chalcogens and halogens. Every structure, vibration and energy here is from DFT or beyond. ", "energies": "Final energies are single points by PySCF, in the def2-TZVPD basis with density fitting, in SMD's continuum of water at 25 °C, with SMD18's radii for Br and I and at least 2 Å for each metal. Elements past Kr have def2's scalar-relativistic core potentials, and there is no other relativity, no spin–orbit coupling and no counterpoise correction. The second continuum is C-PCM, with 1.2 times the van der Waals radii (1.32 Å for H, and at least 2.4 Å for metals) and no surface tensions. The values in a vacuum are on the same structures. There most ions with two or more negative charges don't bind their last electrons, which only the basis holds in. CCSD(T) is a composite estimate of its basis limit in a vacuum, with ωB97M-V's solvation energy added: Hartree–Fock in quadruple zeta, MP2's correlation extrapolated from triple and quadruple zeta (both by PySCF), and Psi4's DLPNO-CCSD(T) less its local MP2 in triple zeta, with its normal cut-offs, but for a tight one on pairs and looser ones on triples. The bases are jun-cc-pV(n+d)Z for H, B to F and Al to Cl, cc-pwCVnZ for the d block, and aug-cc-pwCVnZ less its highest diffuse shell for the heavier p block, with core potentials from Cu on. The d block's outer cores and the heavier p block's d shells are correlated, and other cores are frozen. On 14 small reactions of ours, the local approximation was 0.014 eV (0.6% of their mean size) from canonical CCSD(T) on average, and at most 0.04 eV (3%), and bound every complex a little too weakly.", "charges_and_bond_orders": "Charges, Wiberg's bond orders (both in intrinsic atomic orbitals) and frontier levels are ωB97M-V's in SMD. Atoms are numbered by their lines in that point's own structure, and angles are in degrees.", "free_energies": "A free energy adds to each method's energy the zero-point and thermal terms of a rigid rotor and harmonic oscillator, with Grimme's free-rotor entropy for soft modes, at 1 mol/L. Each state is the lowest arrangement that was found for it, with no symmetry number or entropy of conformers, so values are for one bond. Changes of conformer and of hydrogen bonds, the moves of protons away from an intermediate's centre or within the reactants' and products' complexes, and a metal's uptake of water are all taken to be fast.", "barriers_and_rates": "The barrier is the largest rise in free energy along the path, from the separate reactants, their complex, or any intermediate that is reached before that rise's top. B3LYP-D4, with estimated thermal terms, judges which minima off the path are so reached. But where such a minimum seemed deep enough to raise the barrier, and its way in lay within about 30 kJ/mol of that top, ωB97M-V at 25 °C settles it for all methods. Every method's barrier is along the path that is lowest by ωB97M-V, which needn't be its own lowest. Rates are Eyring's, with no tunnelling or recrossing. The continuum is that of pure water at 25 °C at every temperature, which is a rough stand-in for a hot or concentrated bath, and its own entropy is counted in the energy. Bringing molecules together costs a gas's entropy here, so a barrier from the separate reactants probably grows too fast with temperature, by roughly 15 kJ/mol in 100 K, and these rates give no reliable activation energy."}, "known_errors": "These calculations missed their check against measurements, in every method. On 31 measured rates of molecules in water, ωB97M-V's barriers are 13 kJ/mol (17%) off on average, which is over a hundredfold in rate. It orders 49 of 53 clearly different pairs of molecules' rates rightly, but its differences are about as far off as the measured ones are large. Against 19 etch rates of Si, Ge and their compounds, each taken as one site's barrier, it's 27 kJ/mol (30%) off, and orders only 16 of 21 clear pairs rightly, so it doesn't predict selectivities. Its 22 activation energies are 30 kJ/mol (51%) too low on average. No molecule tested an oxidation, fluoride's attack on Si, or any bond of Si or Ge but Si–O, and nothing tested HfO₂, ZrO₂, a low-k film or any III–V compound but AlN. For Si–Si and Si–H bonds, ωB97M-V's barriers are 4 kJ/mol (5%) off on average against five etch rates of silicon, in baths with no oxidant. Water's own path also runs in such a bath, so a barrier above water's doesn't mean that this etchant slows the step. In our own tests, three new searches in place of the one, with an earlier and less thorough way of following them up, moved 102 barriers by 4 kJ/mol (6%) on average, 13 of them by over 10, and by at most 26. Converging and vibrating the structures again in a triple-zeta basis on every atom moved 21 smaller cases' barriers by 1.2 kJ/mol (1.4%) on average, and by at most 4. The forces leave out the grid's response. Adding it, on a finer grid, moved 34 structures' free energies by 0.3 kJ/mol on average (0.4% of a typical barrier), and by at most 3.", "separate_reactants": {"about": "The zero of every level is the cluster alone at 1 mol/L, and the etchant together with its waters at 1 mol/L, each in the continuum.", "cluster": {"centre": "Si3", "centre's_charge": 1.24, "centre's_neighbours": [{"atoms": "Si3–Si4", "group": "SiH₃, which leaves", "length_ang": 2.351, "bond_order": 0.93, "charge": 0.31}, {"atoms": "Si3–O2", "group": "O(Si)", "length_ang": 1.641, "bond_order": 0.73, "charge": -1.01, "hydrogen_bonds_accepted": 0, "angle_from_the_leaving_atom": 110}, {"atoms": "Si3–O5", "group": "O(Si)", "length_ang": 1.641, "bond_order": 0.73, "charge": -1.01, "hydrogen_bonds_accepted": 0, "angle_from_the_leaving_atom": 110}, {"atoms": "Si3–H10", "group": "H", "length_ang": 1.479, "bond_order": 0.88, "charge": -0.18, "angle_from_the_leaving_atom": 114}], "highest_filled_eV": -9.711, "lowest_empty_eV": 0.897}, "etchant_with_its_waters": {"molecules": "H₃PO₄ + 4 H₂O", "highest_filled_eV": -11.133}}, "mechanism": "associative: the centre takes a new group, and the bond breaks afterwards", "lowest_path_found": [{"point": "the reactants' complex", "molecules": "Si₄H₁₀O₂ + H₃PO₄ + 4 H₂O", "free_energy_at_25_C_kJ_per_mol": {"ωB97M-V": 35.3, "PBE0-D3(BJ)": 29.6, "r²SCAN-D4": 30.4, "LC-ωPBE-D3(BJ)": 31.4, "ωB97M-V in C-PCM": 39.5}, "energy_without_thermal_terms_by_ωB97M-V_kJ_per_mol": -32.8, "centre": "Si3", "centre's_charge": 1.2, "centre's_neighbours": [{"atoms": "Si3–Si6", "group": "SiH₃, which leaves", "length_ang": 2.348, "bond_order": 0.94, "charge": 0.34}, {"atoms": "Si3–O2", "group": "O(Si)", "length_ang": 1.664, "bond_order": 0.69, "charge": -0.99, "hydrogen_bonds_accepted": 1, "angle_from_the_leaving_atom": 110}, {"atoms": "Si3–O4", "group": "O(Si)", "length_ang": 1.647, "bond_order": 0.74, "charge": -0.99, "hydrogen_bonds_accepted": 1, "angle_from_the_leaving_atom": 111}, {"atoms": "Si3–H19", "group": "H", "length_ang": 1.48, "bond_order": 0.88, "charge": -0.17, "angle_from_the_leaving_atom": 114}]}, {"point": "saddle 1", "what": "Between the two ends of its descents, Si3–O15 forms and H34 moves from O15 to O14.", "unstable_mode_per_cm": "160i", "that_mode_mostly_changes": ["O15–H34", "O14–H34"], "free_energy_at_25_C_kJ_per_mol": {"ωB97M-V": 90.2, "PBE0-D3(BJ)": 84.6, "r²SCAN-D4": 78.9, "LC-ωPBE-D3(BJ)": 87.7, "ωB97M-V in C-PCM": 93.7}, "energy_without_thermal_terms_by_ωB97M-V_kJ_per_mol": 20.7, "centre": "Si3", "centre's_charge": 1.2, "centre's_neighbours": [{"atoms": "Si3–Si6", "group": "SiH₃, which leaves", "length_ang": 2.348, "bond_order": 0.92, "charge": 0.31}, {"atoms": "Si3–O2", "group": "O(Si)", "length_ang": 1.768, "bond_order": 0.53, "charge": -1.03, "hydrogen_bonds_accepted": 0, "angle_from_the_leaving_atom": 91}, {"atoms": "Si3–O4", "group": "O(Si)", "length_ang": 1.709, "bond_order": 0.63, "charge": -0.98, "hydrogen_bonds_accepted": 1, "angle_from_the_leaving_atom": 116}, {"atoms": "Si3–O15", "group": "OH", "length_ang": 1.915, "bond_order": 0.41, "charge": -0.8, "hydrogen_bonds_accepted": 2, "angle_from_the_leaving_atom": 92}, {"atoms": "Si3–H19", "group": "H", "length_ang": 1.489, "bond_order": 0.85, "charge": -0.21, "angle_from_the_leaving_atom": 124}], "other_changing_bonds": [{"atoms": "O14–H34", "length_ang": 1.113, "bond_order": 0.52}, {"atoms": "O15–H34", "length_ang": 1.338, "bond_order": 0.31}]}, {"point": "intermediate 1", "what": "an adduct", "molecules": "Si₄H₁₁O₃⁻ + H₃PO₄ + H₃O⁺ + 2 H₂O", "free_energy_at_25_C_kJ_per_mol": {"ωB97M-V": 77.6, "PBE0-D3(BJ)": 70.4, "r²SCAN-D4": 65.7, "LC-ωPBE-D3(BJ)": 72.7, "ωB97M-V in C-PCM": 82.6}, "energy_without_thermal_terms_by_ωB97M-V_kJ_per_mol": 8.2, "centre": "Si3", "centre's_charge": 1.2, "centre's_neighbours": [{"atoms": "Si3–Si6", "group": "SiH₃, which leaves", "length_ang": 2.35, "bond_order": 0.91, "charge": 0.3}, {"atoms": "Si3–O2", "group": "O(Si)", "length_ang": 1.842, "bond_order": 0.47, "charge": -0.99, "hydrogen_bonds_accepted": 1, "angle_from_the_leaving_atom": 93}, {"atoms": "Si3–O4", "group": "O(Si)", "length_ang": 1.817, "bond_order": 0.49, "charge": -1.01, "hydrogen_bonds_accepted": 1, "angle_from_the_leaving_atom": 88}, {"atoms": "Si3–O14", "group": "OH", "length_ang": 1.713, "bond_order": 0.65, "charge": -0.83, "hydrogen_bonds_accepted": 1, "angle_from_the_leaving_atom": 122}, {"atoms": "Si3–H19", "group": "H", "length_ang": 1.494, "bond_order": 0.83, "charge": -0.21, "angle_from_the_leaving_atom": 121}]}, {"point": "saddle 2", "what": "Between the two ends of its descents, Si3–Si6 breaks, H34 moves from O14 to O15 and H35 moves from O15 to Si6.", "unstable_mode_per_cm": "131i", "that_mode_mostly_changes": ["Si3–Si6"], "free_energy_at_25_C_kJ_per_mol": {"ωB97M-V": 106.8, "PBE0-D3(BJ)": 107.2, "r²SCAN-D4": 105.2, "LC-ωPBE-D3(BJ)": 119.3, "ωB97M-V in C-PCM": 118.6}, "energy_without_thermal_terms_by_ωB97M-V_kJ_per_mol": 43.5, "centre": "Si3", "centre's_charge": 1.56, "centre's_neighbours": [{"atoms": "Si3–Si6", "group": "SiH₃, which leaves", "length_ang": 3.068, "bond_order": 0.29, "charge": -0.22}, {"atoms": "Si3–O2", "group": "O(Si)", "length_ang": 1.632, "bond_order": 0.73, "charge": -1.01, "hydrogen_bonds_accepted": 0, "angle_from_the_leaving_atom": 88}, {"atoms": "Si3–O4", "group": "O(Si)", "length_ang": 1.693, "bond_order": 0.61, "charge": -1.0, "hydrogen_bonds_accepted": 1, "angle_from_the_leaving_atom": 173}, {"atoms": "Si3–O15", "group": "OH", "length_ang": 1.674, "bond_order": 0.68, "charge": -0.85, "hydrogen_bonds_accepted": 1, "angle_from_the_leaving_atom": 83}, {"atoms": "Si3–H19", "group": "H", "length_ang": 1.466, "bond_order": 0.83, "charge": -0.19, "angle_from_the_leaving_atom": 71}]}, {"point": "the products' complex", "molecules": "Si₃H₈O₃ + H₃PO₄ + SiH₄ + 3 H₂O", "free_energy_at_25_C_kJ_per_mol": {"ωB97M-V": -94.4, "PBE0-D3(BJ)": -71.7, "r²SCAN-D4": -86.8, "LC-ωPBE-D3(BJ)": -83.2, "ωB97M-V in C-PCM": -88.4}, "energy_without_thermal_terms_by_ωB97M-V_kJ_per_mol": -152.6, "centre": "Si3", "centre's_charge": 1.68, "centre's_neighbours": [{"atoms": "Si3–Si6", "group": "SiH₄, which leaves", "length_ang": 6.33, "bond_order": 0, "charge": 0.57}, {"atoms": "Si3–O2", "group": "O(Si)", "length_ang": 1.649, "bond_order": 0.69, "charge": -1.01, "hydrogen_bonds_accepted": 1}, {"atoms": "Si3–O4", "group": "O(Si)", "length_ang": 1.625, "bond_order": 0.72, "charge": -1.02, "hydrogen_bonds_accepted": 0}, {"atoms": "Si3–O14", "group": "OH", "length_ang": 1.622, "bond_order": 0.82, "charge": -0.93, "hydrogen_bonds_accepted": 0}, {"atoms": "Si3–H19", "group": "H", "length_ang": 1.469, "bond_order": 0.84, "charge": -0.21}]}], "barrier": {"at_25_C_kJ_per_mol": {"ωB97M-V": 106.8, "PBE0-D3(BJ)": 107.2, "r²SCAN-D4": 105.2, "LC-ωPBE-D3(BJ)": 119.3, "ωB97M-V in C-PCM": 118.6}, "range_over_the_methods_kJ_per_mol": 14.1, "that_range_as_percent_of_ωB97M-V's_barrier": 13, "by_ωB97M-V_it_runs": "from the separate reactants to saddle 2", "its_parts_by_ωB97M-V_kJ_per_mol": {"energy_in_a_vacuum": 89.5, "the_continuum": -46.0, "zero_point_energy": 3.6, "thermal_enthalpy": -1.6, "minus_T_times_entropy": 61.3}, "the_same_rise_by_the_structures'_B3LYP-D4_kJ_per_mol": 120.0}, "rates": [{"celsius": 25, "barrier_by_ωB97M-V_kJ_per_mol": 106.8, "log10_of_the_rate_per_second_with_1_mol_per_L_of_etchant": {"ωB97M-V": -5.9, "PBE0-D3(BJ)": -6.0, "r²SCAN-D4": -5.6, "LC-ωPBE-D3(BJ)": -8.1, "ωB97M-V in C-PCM": -8.0}, "log10_of_the_dilute_rate_constant_from_the_separate_reactants_by_ωB97M-V_L_per_mol_s": -5.9}, {"celsius": 80, "barrier_by_ωB97M-V_kJ_per_mol": 118.4, "log10_of_the_rate_per_second_with_1_mol_per_L_of_etchant": {"ωB97M-V": -4.6, "PBE0-D3(BJ)": -4.7, "r²SCAN-D4": -4.4, "LC-ωPBE-D3(BJ)": -6.5, "ωB97M-V in C-PCM": -6.4}}, {"celsius": 160, "barrier_by_ωB97M-V_kJ_per_mol": 135.2, "log10_of_the_rate_per_second_with_1_mol_per_L_of_etchant": {"ωB97M-V": -3.4, "PBE0-D3(BJ)": -3.4, "r²SCAN-D4": -3.2, "LC-ωPBE-D3(BJ)": -4.9, "ωB97M-V in C-PCM": -4.8}}], "net_reaction": {"about": "That bond's reaction with the neutral reagent, between separate molecules in the continuum with no explicit water, each at 1 mol/L but for water, which is pure. Against eight measured equilibria, ωB97M-V's net reactions are 28 kJ/mol (109%) too favourable for the four in which HF replaces a borate's OH, and 6 (47%) off on average for the rest.", "smiles": "O + [SiH3]O[SiH]([SiH3])O[SiH3] >> O[SiH](O[SiH3])O[SiH3] + [SiH4]", "free_energy_at_25_C_kJ_per_mol": {"ωB97M-V": -132.9, "PBE0-D3(BJ)": -111.3, "r²SCAN-D4": -126.8, "LC-ωPBE-D3(BJ)": -117.4, "CCSD(T)": -127.8, "ωB97M-V in C-PCM": -136.9}, "energy_without_thermal_terms_by_ωB97M-V_kJ_per_mol": -119.0}, "other_saddles_or_held_points": {"about": "These are the structures' own B3LYP-D4 energies, with no thermal terms, above the reactants' complex. None is on the paths above.", "list": [{"between": ["the products' complex", "an intermediate with the bond broken and a new group on the centre"], "is_a_saddle": true, "energy_kJ_per_mol": 69.7, "changing_bonds_ang": ["Si–H 1.93", "O–H 1.39", "O–H 1.16", "O–H 1.08"]}, {"between": ["the reactants' complex", "an intermediate with the bond broken and a new group on the centre"], "is_a_saddle": true, "energy_kJ_per_mol": 97.5, "changing_bonds_ang": ["Si–Si 2.84", "O–H 1.42", "O–H 1.06"]}, {"between": ["intermediate 1", "an intermediate with the bond broken and a new group on the centre"], "is_a_saddle": true, "energy_kJ_per_mol": 108.4, "changing_bonds_ang": ["Si–Si 2.99"]}]}, "starts_in_the_search": 8717, "series": ["SiH–SiH₃, with SiH₃ or OSiH₃ on the centre, in which what changes is the number of OSiH₃ groups on the centre", "SiH(OSiH₃)₂–SiH₃ with each etchant"], "structures_ang": {"the separate cluster": ["Si -0.130 -2.521 0.706", "O -0.187 -1.541 -0.617", "Si -0.222 -0.019 -1.230", "Si -2.047 1.151 -0.322", "O 1.175 0.759 -0.861", "Si 2.127 1.476 0.278", "H 1.213 -2.439 1.330", "H -1.158 -2.097 1.688", "H -0.397 -3.907 0.261", "H -0.267 -0.149 -2.703", "H -3.322 0.463 -0.657", "H -2.097 2.537 -0.858", "H -1.918 1.218 1.158", "H 3.106 2.340 -0.419", "H 1.288 2.294 1.187", "H 2.836 0.436 1.060"], "the reactants' complex": ["Si 0.174 2.017 1.585", "O 0.973 1.022 0.507", "Si 2.103 1.169 -0.705", "O 2.107 -0.271 -1.504", "Si 2.730 -1.813 -1.422", "Si 4.205 1.632 0.232", "O -3.229 -2.131 2.876", "O -2.206 -0.146 -0.065", "P -1.561 -1.493 -0.142", "O -1.375 -2.034 -1.594", "O -0.143 -1.476 0.570", "O -2.337 -2.657 0.540", "O -1.684 1.663 -2.061", "O -3.567 0.473 2.234", "O -0.284 -0.367 -3.196", "H 1.172 2.867 2.276", "H -0.521 1.139 2.547", "H -0.789 2.865 0.849", "H 1.622 2.191 -1.661", "H 4.006 -1.846 -2.171", "H 1.746 -2.722 -2.044", "H 2.967 -2.178 -0.007", "H 4.117 2.845 1.086", "H 5.201 1.862 -0.846", "H 4.640 0.478 1.062", "H -4.083 -2.556 3.048", "H -2.696 -2.476 1.490", "H -1.141 2.389 -1.717", "H -3.426 -1.161 2.771", "H 0.620 -0.289 -2.840", "H -3.030 1.071 2.777", "H 0.297 -0.590 0.560", "H -1.887 1.096 -1.279", "H -0.929 -1.384 -2.262", "H -3.054 0.351 1.399", "H -0.741 0.462 -2.895"], "saddle 1": ["Si -1.405 -3.439 3.024", "O -1.301 -2.191 1.985", "Si -0.223 -1.593 0.717", "O -0.344 0.004 1.314", "Si -0.739 0.454 2.870", "Si -1.779 -2.189 -0.936", "O 3.397 1.165 -2.507", "O -0.136 2.744 -2.365", "P -0.396 2.915 -0.837", "O -1.314 1.728 -0.377", "O -1.307 4.206 -0.860", "O 0.818 3.051 0.016", "O 0.740 0.407 -2.942", "O 2.466 1.012 -0.051", "O 0.997 -0.875 -0.573", "H -2.271 -4.521 2.481", "H -1.998 -2.974 4.306", "H -0.066 -4.024 3.310", "H 0.902 -2.459 1.167", "H -2.188 0.331 3.140", "H -0.359 1.884 2.967", "H 0.040 -0.326 3.859", "H -3.053 -1.449 -0.704", "H -1.374 -1.932 -2.347", "H -2.111 -3.641 -0.834", "H 2.530 0.918 -2.900", "H 3.577 2.063 -2.828", "H 0.193 1.810 -2.638", "H -0.884 1.065 0.253", "H -1.525 4.570 0.016", "H 0.704 -0.124 -2.100", "H 0.246 -0.094 -3.609", "H 2.931 1.136 -0.939", "H 1.798 0.138 -0.225", "H 1.578 -1.583 -0.893", "H 1.860 1.812 0.041"], "intermediate 1": ["Si -2.920 -0.594 -2.426", "O -2.014 -0.417 -1.059", "Si -0.940 1.025 -0.659", "O 0.180 2.409 -0.296", "Si 0.130 3.941 -0.880", "Si -1.730 1.166 1.550", "O 3.389 -1.885 -0.065", "O -1.751 -2.431 0.418", "P -0.262 -2.714 0.781", "O 0.212 -2.007 2.003", "O 0.604 -2.410 -0.496", "O -0.146 -4.269 1.017", "O 2.132 1.835 1.457", "O 0.406 0.048 -1.069", "O 2.381 -0.644 1.965", "H -2.093 -0.412 -3.647", "H -3.487 -1.965 -2.419", "H -4.031 0.391 -2.463", "H -1.589 1.798 -1.760", "H 1.213 4.722 -0.230", "H -1.173 4.594 -0.584", "H 0.333 3.970 -2.353", "H -0.612 1.203 2.533", "H -2.672 0.097 1.982", "H -2.457 2.462 1.692", "H 2.552 -2.316 -0.333", "H 3.993 -2.610 0.161", "H -1.909 -1.596 -0.193", "H 2.243 0.356 1.730", "H 1.416 2.068 0.804", "H 2.872 -1.092 1.191", "H 2.957 2.163 1.067", "H 0.538 -1.422 -0.797", "H 1.258 0.495 -0.945", "H -0.504 -4.834 0.310", "H 1.481 -1.126 2.014"], "saddle 2": ["Si -2.208 -1.879 -0.280", "O -1.172 -1.375 0.900", "Si 0.306 -1.708 1.507", "O 0.669 -0.181 2.141", "Si 1.983 0.478 2.913", "Si -0.138 -4.620 0.652", "O 0.041 0.165 -2.893", "O -1.260 1.746 -1.173", "P -0.479 2.390 0.031", "O -0.993 1.734 1.361", "O -1.039 3.835 0.167", "O 1.005 2.287 -0.130", "O -0.951 5.277 -1.967", "O 2.020 0.228 -1.180", "O 1.560 -1.780 0.400", "H -2.888 -3.139 0.097", "H -1.499 -2.057 -1.569", "H -3.221 -0.806 -0.421", "H 0.379 -2.560 2.698", "H 2.396 -0.408 4.028", "H 1.567 1.798 3.432", "H 3.112 0.635 1.967", "H -0.647 -5.496 -0.487", "H 1.005 -5.513 1.122", "H -1.160 -5.011 1.710", "H 0.178 0.550 -3.775", "H -0.390 -0.694 -3.042", "H -0.760 1.151 -1.802", "H -0.438 0.961 1.673", "H -1.009 4.414 -0.673", "H -0.594 6.165 -1.803", "H -1.832 5.427 -2.346", "H 1.359 0.104 -1.931", "H 1.887 -0.562 -0.555", "H 1.542 -2.629 -0.080", "H 1.667 1.073 -0.692"], "the products' complex": ["Si -1.824 -1.684 -1.696", "O -1.303 -2.391 -0.284", "Si -1.448 -2.192 1.347", "O -2.039 -0.705 1.629", "Si -3.151 0.501 1.710", "Si 0.198 2.556 -2.503", "O 1.144 -3.626 -1.089", "O 2.200 -1.280 -1.344", "P 1.960 -0.360 -0.106", "O 0.522 0.246 -0.297", "O 3.016 0.778 -0.349", "O 2.103 -1.043 1.214", "O 0.004 1.905 1.629", "O -0.009 -2.418 2.061", "O 2.516 2.967 1.041", "H -2.453 -0.377 -1.412", "H -0.667 -1.526 -2.601", "H -2.820 -2.588 -2.321", "H -2.360 -3.211 1.881", "H -2.988 1.413 0.557", "H -2.950 1.247 2.974", "H -4.516 -0.080 1.689", "H -1.134 2.090 -2.052", "H 0.007 3.605 -3.539", "H 0.961 1.435 -3.098", "H 1.594 -4.155 -0.411", "H 0.275 -3.395 -0.700", "H 1.821 -2.224 -1.253", "H 0.229 0.845 0.470", "H 2.872 1.617 0.188", "H 0.861 2.385 1.566", "H 0.019 1.476 2.498", "H 0.793 -1.900 1.766", "H 0.946 3.144 -1.368", "H 2.460 3.750 0.468", "H 3.157 3.196 1.733"]}, "run_times": ["search by a learned potential (OrbMol-v2) plus a model of solvation (36 atoms): 1,204 s on 32 vCPUs (AMD EPYC).", "convergence of saddles, with the descents to their ends, by B3LYP-D4 in C-PCM water, in PySCF, 5 runs (36 atoms): 802 to 2,643 s each on 16 vCPUs (AMD EPYC, Intel Xeon).", "relaxation of the lowest candidates by B3LYP-D4 in C-PCM water, in PySCF, 3 runs (36 atoms): 1,075 to 1,407 s each on 16 vCPUs (AMD EPYC, Intel Xeon).", "vibrations by B3LYP-D4 in C-PCM water, in PySCF, 10 runs (36 atoms): 737 to 1,435 s each on 32 vCPUs (AMD EPYC, Intel Xeon).", "def2-TZVPD single points in PySCF, in four functionals in SMD water, and in ωB97M-V also in C-PCM and a vacuum, 8 runs (36 atoms): 1,135 to 1,601 s each on 8 vCPUs (AMD EPYC, Intel Xeon).", "search by a learned potential (OrbMol-v2) plus a model of solvation, 3 runs (14 to 20 atoms): 121 to 636 s each on 16 vCPUs (AMD EPYC, Intel Xeon).", "relaxation of the lowest candidates by B3LYP-D4 in C-PCM water, in PySCF, 4 runs (3 to 16 atoms): 15 to 212 s each on 4 vCPUs (AMD EPYC).", "vibrations by B3LYP-D4 in C-PCM water, in PySCF, 3 runs (14 to 20 atoms): 137 to 343 s each on 16 vCPUs (AMD EPYC).", "relaxation of the lowest candidates by B3LYP-D4 in C-PCM water, in PySCF (20 atoms): 182 s on 8 vCPUs (AMD EPYC).", "search by a learned potential (OrbMol-v2) plus a model of solvation, 2 runs (3 to 5 atoms): 10 to 16 s each on 4 vCPUs (AMD EPYC).", "vibrations by B3LYP-D4 in C-PCM water, in PySCF, 2 runs (3 to 5 atoms): 7 to 13 s each on 4 vCPUs (AMD EPYC).", "def2-TZVPD single points in PySCF, in four functionals in SMD water, and in ωB97M-V also in C-PCM and a vacuum, 5 runs (3 to 20 atoms): 18 to 464 s each on 4 vCPUs (AMD EPYC, Intel Xeon)."]}